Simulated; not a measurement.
{"formula": "GeS", "space_group": "P4/nmm", "property": "refractive index and optical absorption", "method": {"name": "r²SCAN+rVV10 by independent particles, moved to HSE06's gap, without excitons, local fields, phonons or spin–orbit coupling", "program": "dft", "known_error": "In our tests on 54 crystals with direct gaps over 1.2 eV, it missed the refractive index measured below the gap by 3% on average, while Abbe numbers were about a quarter too high, and absorption near the edge was often only half the measured."}, "notes": ["Local fields would lower the index and the absorption most for light polarised perpendicular to its layers. In our tests on four layered semiconductors, that index less the one within the layers was 0.2 to 0.6 too high, so a large birefringence may be half the real one, and a small one many times too small or of the wrong sign.", "The onsets share the error of HSE06's gap. In our tests on 150 semiconductors to which it gave 1 to 4 eV, HSE06 missed the measured gap by 0.3 eV on average, and was up to about 1 eV too narrow in ionic ones.", "Coordinates of k are in the reciprocal axes of the conventional cell."], "caution": "The crystal's structure or ground state is in some doubt; see the notes after the results.", "structure": {"origin_choice": 2, "cell": {"a": 3.836, "c": 5.617}, "sites": [["Ge", "2c", 0.25, 0.25, 0.2139], ["S", "2c", 0.25, 0.25, 0.7858]], "relaxed_in": "r²SCAN+rVV10", "starting_structure": "a guess, made by putting other elements into another crystal's structure, and relaxing or resizing it with learned potentials"}, "values": {"refractive_index_at_long_wavelengths": 4.58, "electronic_permittivity": 21.0, "refractive_index_at_589_nm": 5.82, "refractive_index_at_589_nm_by_polarisation": {"across c": 6.39, "along c": 4.55}, "birefringence_at_long_wavelengths": 1.334, "birefringence_at_589_nm": 1.836, "abbe_number": null, "onset_of_direct_absorption_at_1_per_μm_eV": 1.18, "onset_above_band_gap_eV": 0.02, "onset_of_direct_absorption_at_10_per_μm_eV": 1.56, "direct_absorption_at_589_nm_per_μm": 60, "efficiency_of_an_ideal_solar_cell_0.5_μm_thick_by_direct_absorption_percent": 32.2}, "measured": ["Measured on GeS (Pnma): electronic permittivity 14.8 (along c).", "Measured on GeS (Pnma): refractive index 3.267 (at 589 nm).", "Measured on GeS (Pnma): refractive index 3.5 (single crystal, 298 K, zero-frequency limit, electronic part only).", "Measured on GeS (Pnma): refractive index 3.48 (at 589 nm)."], "ground_state": {"method": "r²SCAN+rVV10", "program": "dft", "energy_above_hull_meV_per_atom": 110, "magnetic_order": "none"}, "notes_on_the_results": {"notes": ["Every transition is moved up by 0.30 eV, which makes the least direct gap 1.15 eV, as in HSE06. That is also its band gap.", "The transition across r²SCAN+rVV10's least direct gap, at a point near k = (0.42, 0, 0.49), is allowed: its Kane energy 2|p|²/m is 2.55 eV, as a mean over polarisations (3.8 across c and 0.00 along c).", "Some polarisation reaches 1 per μm at 1.17 eV, and at 1.54 eV all of them do, a spread of 0.38 eV. By axis, it is first reached at 1.17 eV across c and 1.54 eV along c.", "Up to 8 eV, the mean ε₂, smoothed, has peaks of 34 at 2.8 eV and 15 at 4.1 eV.", "Light of 589 nm lies above the direct gap, so the index there is the real part of a complex one, which we haven't tested and which can change fast with the wavelength. The mean index doesn't rise from 656 nm to 486, where it is 6.17 and 4.84, so it has no Abbe number.", "Sunlight (AM1.5G) offers 42.2 mA/cm² above the band gap of 1.15 eV, of which a film 500 nm thick on a mirror, with no reflection at its front, absorbs 40.7. With only the radiative loss of a perfect absorber with that gap, a film's efficiency would be 32.2%.", "The remaining notes are on the crystal's structure and ground state.", "Another structure of this formula, a measured one (COD 2107064) in space group Pnma, lies 90 meV per atom below the crystal.", "At its size, the gap in r²SCAN+rVV10 is typically 20 to 40% too narrow, by our tests, and can be under half the real one."]}, "run_times": {"this_property": ["HSE06 single point with band energies (4 atoms, 245 k-points, bands at 5 k-points): 11 s on 16 vCPUs (AMD EPYC).", "r²SCAN+rVV10 single point with independent-particle optics, 2 runs (4 atoms, 392 k-points): 8 s (1 k-point for the optics, 7 empty bands) and 50 s (17 empty bands) on 4 vCPUs (AMD EPYC).", "Together these used 6.8 vCPU-minutes."]}}